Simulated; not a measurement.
{"formula": "TaMnB4", "space_group": "P6/mmm", "property": "magnetic ground state among collinear orders", "method": {"name": "r²SCAN", "program": "dft", "known_error": "On metals of V to Ni other than oxides and halides in our tests, it told rightly whether a magnet has a net moment or is an antiferromagnet in 82 of 96, made strong magnets' net moments 14% too large on average, and gave moments to 13 of 22 that have no magnetic order. Its competing phases and elements may have used any of our builds. Put on one zero, their energies agreed within 0.13 meV per atom in nine of ten, but about one magnetic run in fifty ended in another state."}, "notes": ["The moments are spins alone, and a site's is that within a sphere whose radius is about 0.4 of its atom's shortest bond.", "The values with spin–orbit coupling rest on a further run, with no atom moved and the spins started along c. All the others leave it out.", "The polarisation is averaged over about 0.1 eV.", "Moments that are too large can reverse the polarisation's sign, as they do in iron.", "In our tests r²SCAN made most magnetic metals' net moments too large, a few by over half. A weak moment can be several times too large, and even a large one may not be real."], "caution": "Some of these results are doubtful; see the notes after them.", "values": {"magnetic_order": "ferromagnetic", "kind_of_order_is_decided_in_this_method": true, "net_moment_μB_per_formula_unit": 2.9, "magnetisation_T": 0.66, "site_moments_μB": {"Ta": -0.04, "Mn": 2.92}, "spin_polarisation_at_fermi_level_percent": 4, "with_spin_orbit": {"sizes_of_spin_moments_μB": {"Mn": 2.89}, "net_spin_moment_μB_per_formula_unit": 2.87}, "without_it_on_the_same_k_points": {"sizes_of_spin_moments_μB": {"Mn": 2.89}, "net_spin_moment_μB_per_formula_unit": 2.87}, "list_of_orders": [{"order": "parallel spins", "energy_meV_per_magnetic_atom": 0}, {"order": "spins opposed in none of the Mn–Mn pairs at 3.03 Å, none at 5.25 Å and all at 6.45 Å", "energy_meV_per_magnetic_atom": 5.8}, {"order": "spins opposed in 1/3 of the Mn–Mn pairs at 3.03 Å, 2/3 at 5.25 Å and all at 6.45 Å", "energy_meV_per_magnetic_atom": 94}, {"order": "spins opposed in 2/3 of the Mn–Mn pairs at 3.03 Å, 2/3 at 5.25 Å and all at 6.45 Å", "energy_meV_per_magnetic_atom": 212}]}, "structure": {"cell": {"a": 3.032, "c": 6.452}, "sites": [["Ta", "1a", 0, 0, 0], ["Mn", "1b", 0, 0, 0.5], ["B", "4h", "1/3", "2/3", 0.261]], "relaxed_in": "r²SCAN", "starting_structure": "a calculated one from the Open Quantum Materials Database"}, "ground_state": {"method": "r²SCAN", "program": "dft", "energy_above_hull_meV_per_atom": 50}, "notes_on_the_results": {"notes": ["By their coarse meshes of k-points, the list's energies can be several meV off.", "This is the lowest state found from seven collinear starts. The list's distances and energies, per Mn, are from rougher runs with fewer k-points, on the structure relaxed from parallel spins. With the two compared states relaxed and with the full k-points, the best other state lies 7.6 meV per Mn higher. The list leaves out further states, from +251 up."]}}